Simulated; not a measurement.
{"formula": "Ba2Pd6SbTe", "space_group": "C2/m", "property": "optical response and colour of a metal", "method": {"name": "r²SCAN", "program": "dft", "known_error": "In our tests on 21 metals, its reflectance near 633 nm missed the measured one by 4 percentage points in the median, but by 19 to 28 in copper, TiN and AuAl₂, and in an earlier test by 38 in VN."}, "notes": ["The spectrum is that of independent particles, without local fields or spin–orbit coupling. The free electrons' damping isn't calculated, but taken as 0.1 eV. The transitions between bands are smeared by 0.1 eV, and their lifetimes, which would smooth peaks and dips, are left out.", "A reflectance is a flat surface's at normal incidence, and the colour is that of its mirror reflection in daylight. They and ε are means over polarisations. The film is free-standing and has that mean ε, and the sunlight is AM1.5G. The sphere is far smaller than the wavelength, and a value for a range is a mean over photon energy.", "The lowest plasmon is taken as the first energy at which ε₁ rises through zero with an ε₂ under 2, or under 5 if that zero is sharp. The strongest peak of energy loss can lie far higher. Over 8 eV ε₁ often grazes zero, so the plasmon can be many eV wide, and another zero could have counted. Its energy hasn't been tested against measurement."], "values": {"unscreened_plasma_energy_of_free_electrons_eV": 2.7, "least_unscreened_plasma_energy_over_polarisations_eV": 2.46, "polarisation_of_plasmon_and_onset": "in the direction in which the crystal conducts best", "lowest_plasmon_eV": 21.24, "interband_onset_eV": null, "reflectance_percent": {"450 nm": 47, "550 nm": 48, "633 nm": 48, "650 nm": 48}, "permittivity_at_633_nm": {"ε1": 2.1, "ε2": 16}, "interband_ε2": {"0.5 eV": 24, "0.75 eV": 17, "1 eV": 16, "1.25 eV": 14, "1.5 eV": 18, "2 eV": 16, "3 eV": 9.3, "5 eV": 4.6}, "colour_CIELAB": {"L*": 75, "a*": 0, "b*": 0, "C*": 0}, "sunlight_absorbed_by_an_opaque_piece_percent": 52, "daylight_through_a_10_nm_film_percent": 31, "width_of_hyperbolic_range_eV": 0.0, "absorption_of_a_small_sphere_in_water_um2_per_um3": {"400 to 700 nm": 19, "700 to 1350 nm": 6.6}, "mean_interband_ε2_from_800_to_2500_nm": 16}, "structure": {"cell": {"a": 12.878, "b": 5.727, "c": 8.758, "beta": 131.87}, "sites": [["Ba", "4i", 0.2487, 0, 0.7108], ["Pd", "4i", 0.2491, 0, 0.1062], ["Pd", "8j", 0.0207, 0.2506, 0.7736], ["Sb", "2a", 0, 0, 0], ["Te", "2d", 0, 0.5, 0.5]], "relaxed_in": "r²SCAN", "starting_structure": "a calculated one from the Alexandria database"}, "ground_state": {"method": "r²SCAN", "program": "dft", "energy_above_hull_meV_per_atom": 106, "magnetic_order": "none"}, "notes_on_the_results": {"notes": ["The free electrons' plasma energy is 2.70 eV (2.9 along b, 2.7 at 54° from a and 2.5 at 12° from c). The plasmon is given for light polarised in the direction in which the crystal conducts best. That polarisation's ε₁ first rises through zero at 1.00 eV, but with an ε₂ of 8.9 that is too damped to count as a plasmon. The lowest zero that is sharp, or has little loss, is the plasmon at 21.24 eV.", "Up to 8 eV, the mean ε₂ of the transitions between bands has a local peak of 18 at 1.6 eV. For light polarised in the direction in which the crystal conducts best, the ε₂ of the transitions between bands is already over 1 at 0.3 eV, the lowest energy that is looked at, so no onset is given. A clear window, in which it stays under 1 just above the plasmon, is looked for only where the plasmon lies under 5 eV.", "At 633 nm, by axis, ε is −5.8 + 23i along c, 4.0 + 14i along b and 8.0 + 13i perpendicular to the bc plane. Depending on the polarisation, the reflectance runs from 40 to 61%, a contrast of 21 points.", "The absorption of a small sphere of it in water has no strong, clear peak between 0.5 and 5 eV, but rises to 67 μm² per μm³ by 5 eV. The sphere's plasmon needs ε₁ near −3.5 and a small ε₂.", "From 6.55 eV to 8 eV, the highest that is looked at, ε₁ is negative for one polarisation and positive for another, and that is the widest of several such stretches. But to count as hyperbolic it has to be larger in size than ε₂ in both, and no such range is 0.05 eV wide. Within that stretch it comes nearest at 7.48 eV, where ε is −0.79 + 3.4i along c and 0.86 + 3.7i perpendicular to the bc plane."]}, "run_times": {"this_property": ["r²SCAN single point with independent-particle optics (10 atoms, 288 k-points, 144-point k-mesh for the optics, 188 bands, k·p interpolation between the k-points): 45 s on 16 vCPUs (AMD EPYC)."]}}